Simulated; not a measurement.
{"formula": "Ag3VSe4", "space_group": "P-43m", "property": "piezoelectric response", "method": {"name": "r²SCAN+rVV10, from the Berry phases and stresses of strained cells, the Born charges and the vibrations at Γ, at 0 K, with the response to a field in r²SCAN", "program": "dft", "known_error": "In our tests of r²SCAN on three crystals like wurtzite, d₃₃ was 2 to 20% from the measured one, and a soft crystal's coefficients, or those whose electrons' and atoms' parts largely cancel, can be much further off."}, "notes": ["The coefficients are the independent ones of one domain, in Voigt's notation, with x along a and y in the plane of a and b. e is for a held strain, and d for a free crystal. Both change sign in the inverted crystal.", "The remaining notes are on the crystal's structure and ground state.", "r²SCAN+rVV10 puts Cu's and Ag's filled d levels too high, so such a compound's gap is typically 0.6 to 1.1 eV too narrow, and can close."], "structure": {"cell": {"a": 6.086}, "sites": [["Ag", "3c", 0, 0.5, 0.5], ["V", "1b", 0.5, 0.5, 0.5], ["Se", "4e", 0.2734, 0.2734, 0.2734]], "relaxed_in": "r²SCAN+rVV10", "starting_structure": "a calculated one, made by putting other elements into a structure from the Materials Project or the Crystallography Open Database and relaxing it with the learned potential PET-OMat"}, "values": {"largest_longitudinal_e_C_per_m2": 0.13, "largest_longitudinal_d_pC_per_N": 14.5, "largest_shear_d_pC_per_N": 25.1, "size_of_hydrostatic_d_pC_per_N": 0.0, "largest_longitudinal_g_mV_m_per_N": 229, "largest_thickness_coupling_k2_percent": 0.9, "largest_shear_thickness_coupling_k2_percent": 4.3, "largest_clamped_film_e31f_C_per_m2": 0.19, "largest_harvesting_figure_GPa": 0.61, "e_C_per_m2": {"e14": -0.11}, "d_pC_per_N": {"d14": -25.1}, "elastic_constants_GPa": {"C11": 45.0, "C12": 13.7, "C44": 4.4}}, "ground_state": {"method": "r²SCAN+rVV10", "program": "dft", "energy_above_hull_meV_per_atom": 66, "magnetic_order": "none"}, "notes_on_the_results": {"notes": ["The longitudinal e is largest in size along [111], at −0.13 C/m². Of that, +0.13 comes from the electrons with the atoms held, and −0.26 from the atoms' shifts, to which the vibration at 95 cm⁻¹ (66% Ag and 33% Se, by kinetic energy) gives −0.18.", "A plate's most nearly longitudinal thickness vibration has a coupling k² of up to 0.9%, with the plate's normal along [111]. Along it, the static permittivity with the cell held is 6.8, and the stiffness against stretching is 30 GPa. A shear thickness vibration's k² is up to 4.3%, with the normal along [110]. Its motion is along (x, y, z) = (0.00, 0.00, 1.00), with an e of 0.11 C/m² in size and a stiffness at zero field of 4.4 GPa. The static permittivity along that normal is 6.8.", "In a film that its substrate holds in the plane, the transverse coefficient e₃₁,f, which is the charge on its faces for a stretch in the plane, is up to 0.19 C/m² in size, with the film's normal along (x, y, z) = (0.39, 0.39, 0.84). With that normal, e₃₁,f is +0.19 C/m² for a stretch along (x, y, z) = (0.71, −0.71, 0.00), against +0.07 for one across that. Of the +0.19, −0.20 comes from the electrons with the atoms held, and +0.39 from the atoms' shifts, to which the vibration at 95 cm⁻¹ (66% Ag and 33% Se, by kinetic energy) gives +0.27. The harvesting figure e₃₁,f²/ε is up to 0.61 GPa, with the normal along (x, y, z) = (0.39, 0.39, 0.84), where the film's relative permittivity is 6.9.", "In size, the largest longitudinal d is 14.5 pC/N, along [111]. The largest voltage coefficient g of a plate with electrodes on its faces, which is d over the free crystal's permittivity, both along its normal, is 229 mV m/N, along [111]. The largest shear coefficient of any cut is 25.1 pC/N in size, with the field along [001], and the shear in the plane normal to the field. The crystal isn't polar, so an equal pressure on all sides gives no polarisation.", "The remaining notes are on the crystal's structure and ground state.", "The crystal's relaxation began in space group Cmm2 with 8 atoms in the primitive cell, and ended within 0.03 Å of the higher symmetry of space group P-43m."]}, "run_times": {"this_property": ["r²SCAN+rVV10 finite-difference Γ-point phonons with their ground state (8 atoms, 96 k-points): 62 s on 16 vCPUs (AMD EPYC).", "r²SCAN DFPT permittivity and Born charges with their ground state (8 atoms, 96 k-points, further k-points of its own for the field's response): 31 s on 16 vCPUs (AMD EPYC).", "r²SCAN+rVV10 single point with Berry-phase polarisation, 7 runs (8 atoms, 8×8×8 k-mesh): 18 to 27 s each on 16 vCPUs (AMD EPYC), summing to 2.7 min.", "Together these used 68 vCPU-minutes."]}}